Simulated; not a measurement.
{"material": "amorphous Si₀.₇Ca₀.₃O₁.₇ on Si", "family": "amorphous insulators on silicon, germanium and other cubic channels", "design": {"channel": "Si", "host": "Si", "guest": "Ca", "share": 0.3, "nitrogen": 0}, "what": "one cell of amorphous Si₀.₇Ca₀.₃O₁.₇", "formula": "Ca13O73Si30", "method": "Quenched from the melt with the learned potential PET-MAD, which also gave the vibrations, and relaxed with its cell in r²SCAN (our DFT code). The gap with vibrations is from one snapshot, so its difference from the gap at rest is noisy. A gap is at Γ. It passes over one filled level for every 20 anions, and up to as many empty ones that are spread over fewer than ten atoms. The optical permittivity is from r²SCAN in VASP.", "check_against_measurements": {"summary": "This method failed its check, against internal photoemission from one group on 12 channels and photoemission from seven groups on silicon. Between channels, a change in the insulator's conduction edge over the channel's valence edge was 0.68 eV off (root mean square), where 0.5 was allowed and predicting no change gives 0.70. A change of insulator was 0.69 eV off for electrons, against 0.64, and 0.87 for holes, against 0.92. Without silica, both were about twice as far off as predicting no change. Against internal photoemission, the conduction edges of insulators other than silica lay 0.5 eV too low on silicon, on average, and 0.5 eV too high on germanium. Barriers for holes were 0.7 eV too high on average, and Al₂O₃'s and HfO₂'s on silicon 0.9 to 2.3 eV too high. Nine of the alloy channels weren't compared, SiGe among them. The channel's gap, which the barrier for electrons subtracts, is unchecked, as are the density, the permittivity and the bonds.", "properties": {}}, "caveats": ["By our own rule, a cell is partly crystallised if its cations' strongest Bragg peak is over half a perfect crystal's. Glassy ones have 0.15 to 0.4 of it, and some lie between.", "The hybrid's gaps of these glasses can miss those of real films by about 2 eV either way. Silica's is 9.9 eV against a measured 8.9 (Afanas'ev and Stesmans, 2000)."], "quench_ps": 13.8, "partly_crystallised": false, "density_g_cm3": 2.416, "optical_permittivity_zz": 2.343, "gap_ev": {"r2scan": 4.719, "hse06": 5.712, "dielectric_dependent_pbe0": 8.172, "dielectric_dependent_pbe0_with_vibrations": 7.985}, "cations": {"Ca": {"anions_around": 5.538, "median_bond_angstrom": 2.39}, "Si": {"anions_around": 4.0, "median_bond_angstrom": 1.624}}, "largest_force_left_ev_angstrom": 0.044, "structure_from_learned_potential": {"lattice_angstrom": [[12.213, 0.0, 0.0], [0.0, 12.213, 0.0], [0.0, 0.0, 12.213]], "sites_fractional": [["O", 0.3914, 0.8882, 0.937], ["O", 0.7954, 0.3914, 0.0436], ["O", 0.5728, 0.6599, 0.8865], ["O", 0.1659, 0.5842, 0.1321], ["Ca", 0.4675, 0.5787, 0.0226], ["O", 0.4158, 0.2193, 0.6387], ["O", 0.7116, 0.956, 0.7084], ["Si", 0.0663, 0.0993, 0.2157], ["Si", 0.6748, 0.4387, 0.0733], ["Si", 0.5393, 0.5848, 0.4688], ["O", 0.9893, 0.9934, 0.248], ["Ca", 0.5502, 0.9226, 0.8456], ["Si", 0.9556, 0.3151, 0.3125], ["O", 0.5749, 0.7909, 0.7135], ["Ca", 0.6497, 0.0757, 0.5711], ["O", 0.7264, 0.2452, 0.5644], ["Ca", 0.7608, 0.5678, 0.6507], ["Si", 0.8337, 0.8506, 0.9925], ["Si", 0.2676, 0.246, 0.8516], ["Si", 0.9623, 0.4915, 0.4769], ["O", 0.9206, 0.6062, 0.423], ["O", 0.987, 0.9969, 0.593], ["O", 0.653, 0.4467, 0.2056], ["O", 0.9729, 0.8055, 0.4961], ["Si", 0.2498, 0.7927, 0.6251], ["Si", 0.9235, 0.404, 0.0689], ["O", 0.5024, 0.3068, 0.2422], ["O", 0.7891, 0.77, 0.3806], ["O", 0.9197, 0.8612, 0.894], ["O", 0.4678, 0.0387, 0.7437], ["O", 0.2874, 0.3712, 0.8206], ["Ca", 0.1097, 0.1727, 0.6149], ["O", 0.9376, 0.3741, 0.1979], ["Si", 0.4195, 0.8608, 0.0616], ["Si", 0.6632, 0.0156, 0.3112], ["O", 0.1165, 0.8494, 0.1426], ["Si", 0.2426, 0.4935, 0.8467], ["Si", 0.3142, 0.024, 0.2381], ["O", 0.2545, 0.1537, 0.7527], ["O", 0.8925, 0.855, 0.1108], ["O", 0.3406, 0.5756, 0.8784], ["O", 0.2736, 0.1024, 0.5158], ["O", 0.8436, 0.2817, 0.3756], ["O", 0.3925, 0.1312, 0.2237], ["O", 0.0532, 0.1395, 0.0925], ["Si", 0.6856, 0.8321, 0.6604], ["Si", 0.2713, 0.9743, 0.4726], ["O", 0.5927, 0.6884, 0.4029], ["O", 0.5508, 0.8799, 0.0861], ["O", 0.7777, 0.7307, 0.9686], ["O", 0.3284, 0.96, 0.3542], ["O", 0.3162, 0.8915, 0.5635], ["Si", 0.6623, 0.8004, 0.4102], ["Si", 0.0991, 0.5693, 0.0211], ["O", 0.9699, 0.5268, 0.0394], ["O", 0.5347, 0.4814, 0.3835], ["Si", 0.1057, 0.2568, 0.0484], ["O", 0.9813, 0.7735, 0.2883], ["O", 0.701, 0.0143, 0.1833], ["O", 0.9966, 0.318, 0.0009], ["O", 0.4151, 0.6199, 0.5062], ["Ca", 0.2514, 0.455, 0.2291], ["Ca", 0.4703, 0.6467, 0.7257], ["O", 0.0221, 0.196, 0.3019], ["Ca", 0.262, 0.7556, 0.9071], ["O", 0.8562, 0.4278, 0.5326], ["O", 0.2628, 0.601, 0.3452], ["O", 0.6116, 0.8926, 0.3295], ["O", 0.7726, 0.5713, 0.8336], ["O", 0.9435, 0.2183, 0.5461], ["O", 0.4126, 0.2364, 0.418], ["O", 0.6738, 0.5673, 0.0385], ["O", 0.5983, 0.5643, 0.5841], ["O", 0.7329, 0.9373, 0.9859], ["Si", 0.9987, 0.8654, 0.1908], ["Si", 0.4033, 0.1537, 0.5228], ["Si", 0.5297, 0.4401, 0.2564], ["Si", 0.638, 0.9827, 0.0708], ["O", 0.1397, 0.9456, 0.4569], ["O", 0.3454, 0.9369, 0.1462], ["Ca", 0.8856, 0.9259, 0.7329], ["Si", 0.8361, 0.2895, 0.5146], ["O", 0.1579, 0.4735, 0.9468], ["Ca", 0.9201, 0.0758, 0.4252], ["O", 0.3769, 0.7365, 0.0833], ["Ca", 0.9301, 0.673, 0.8622], ["O", 0.2488, 0.4892, 0.5333], ["O", 0.7971, 0.7586, 0.679], ["O", 0.1743, 0.3166, 0.1402], ["Ca", 0.2376, 0.7329, 0.2125], ["Si", 0.9153, 0.7374, 0.3965], ["O", 0.1376, 0.3384, 0.6442], ["Si", 0.475, 0.1963, 0.3081], ["O", 0.1916, 0.0713, 0.2413], ["O", 0.397, 0.206, 0.8711], ["O", 0.4842, 0.0561, 0.5083], ["O", 0.0184, 0.4078, 0.3881], ["O", 0.2223, 0.7032, 0.5308], ["O", 0.5758, 0.077, 0.0078], ["O", 0.0419, 0.5246, 0.5761], ["Si", 0.1537, 0.4639, 0.6241], ["O", 0.6644, 0.8547, 0.53], ["O", 0.1793, 0.5342, 0.7361], ["O", 0.4331, 0.4971, 0.1884], ["Si", 0.0561, 0.894, 0.5487], ["Si", 0.2866, 0.6019, 0.4724], ["Ca", 0.4892, 0.2271, 0.0389], ["O", 0.7524, 0.0353, 0.4042], ["O", 0.1247, 0.8425, 0.6513], ["O", 0.3116, 0.7518, 0.7301], ["Si", 0.3955, 0.142, 0.7477], ["O", 0.0935, 0.675, 0.9425], ["O", 0.5798, 0.1195, 0.3186], ["O", 0.5749, 0.3806, 0.0132], ["O", 0.1805, 0.2204, 0.9435], ["Si", 0.6952, 0.6318, 0.9229]]}, "structure_after_r2scan": {"lattice_angstrom": [[11.96, -0.193, 0.101], [-0.193, 11.931, -0.411], [0.101, -0.411, 12.213]], "sites_fractional": [["O", 0.3986, 0.8978, 0.9469], ["O", 0.7895, 0.3757, 0.0428], ["O", 0.6005, 0.5965, 0.8441], ["O", 0.1752, 0.5932, 0.1054], ["Ca", 0.4747, 0.5621, 0.0015], ["O", 0.4358, 0.2307, 0.6465], ["O", 0.7303, 0.9484, 0.7299], ["Si", 0.0641, 0.0936, 0.2068], ["Si", 0.676, 0.4428, 0.0676], ["Si", 0.5269, 0.5882, 0.4664], ["O", 0.9886, 0.9838, 0.241], ["Ca", 0.5624, 0.9354, 0.8548], ["Si", 0.9469, 0.3099, 0.3127], ["O", 0.5786, 0.7917, 0.7296], ["Ca", 0.6493, 0.0655, 0.5926], ["O", 0.721, 0.2459, 0.5783], ["Ca", 0.7309, 0.5337, 0.6704], ["Si", 0.846, 0.8438, 0.9852], ["Si", 0.2668, 0.2346, 0.8445], ["Si", 0.9523, 0.4991, 0.4815], ["O", 0.9175, 0.616, 0.432], ["O", 0.9739, 0.0096, 0.6543], ["O", 0.6478, 0.4629, 0.199], ["O", 0.9529, 0.8359, 0.5006], ["Si", 0.2355, 0.7977, 0.6324], ["Si", 0.9199, 0.3915, 0.07], ["O", 0.5032, 0.3041, 0.2343], ["O", 0.7841, 0.7756, 0.3741], ["O", 0.9336, 0.8674, 0.8881], ["O", 0.5073, 0.0578, 0.7447], ["O", 0.2802, 0.3603, 0.8102], ["Ca", 0.1022, 0.1693, 0.6154], ["O", 0.9324, 0.3577, 0.1956], ["Si", 0.4356, 0.8588, 0.0631], ["Si", 0.6683, 0.0202, 0.3247], ["O", 0.1255, 0.8392, 0.1392], ["Si", 0.2384, 0.4881, 0.8344], ["Si", 0.3097, 0.0151, 0.2491], ["O", 0.2723, 0.1366, 0.7423], ["O", 0.8998, 0.8253, 0.1031], ["O", 0.3388, 0.5737, 0.874], ["O", 0.2806, 0.1212, 0.5148], ["O", 0.8315, 0.2761, 0.3746], ["O", 0.396, 0.1211, 0.2491], ["O", 0.0464, 0.1234, 0.0826], ["Si", 0.6974, 0.8219, 0.6728], ["Si", 0.2563, 0.9868, 0.4875], ["O", 0.5843, 0.6918, 0.4043], ["O", 0.5706, 0.8832, 0.0794], ["O", 0.7599, 0.7446, 0.9412], ["O", 0.2922, 0.9499, 0.3621], ["O", 0.2971, 0.9064, 0.5773], ["Si", 0.6588, 0.8061, 0.4185], ["Si", 0.0882, 0.5705, 0.0064], ["O", 0.9699, 0.5162, 0.0543], ["O", 0.5148, 0.4841, 0.3741], ["Si", 0.0988, 0.2405, 0.0336], ["O", 0.985, 0.7718, 0.2931], ["O", 0.7195, 0.0083, 0.1995], ["O", 0.9868, 0.2991, 0.9933], ["O", 0.4026, 0.6295, 0.507], ["Ca", 0.2379, 0.4619, 0.2098], ["Ca", 0.463, 0.6454, 0.7197], ["O", 0.0203, 0.1932, 0.2972], ["Ca", 0.2558, 0.7572, 0.9162], ["O", 0.8474, 0.4275, 0.535], ["O", 0.2598, 0.6102, 0.3354], ["O", 0.6049, 0.8987, 0.3445], ["O", 0.8188, 0.5592, 0.8338], ["O", 0.9396, 0.2122, 0.5354], ["O", 0.4356, 0.2545, 0.4302], ["O", 0.6923, 0.5694, 0.0283], ["O", 0.5821, 0.562, 0.5785], ["O", 0.766, 0.9553, 0.9945], ["Si", 0.0035, 0.8495, 0.1872], ["Si", 0.416, 0.1668, 0.5254], ["Si", 0.5207, 0.4439, 0.2453], ["Si", 0.6624, 0.9902, 0.0806], ["O", 0.1168, 0.9806, 0.5], ["O", 0.3594, 0.9206, 0.1641], ["Ca", 0.8766, 0.0158, 0.8146], ["Si", 0.8293, 0.2829, 0.5139], ["O", 0.1402, 0.4692, 0.9239], ["Ca", 0.9304, 0.0556, 0.4223], ["O", 0.3971, 0.7291, 0.0704], ["Ca", 0.9497, 0.6953, 0.7912], ["O", 0.2323, 0.4881, 0.5077], ["O", 0.7916, 0.7281, 0.6745], ["O", 0.1788, 0.307, 0.1175], ["Ca", 0.2558, 0.7369, 0.207], ["Si", 0.9099, 0.7458, 0.4005], ["O", 0.1292, 0.3401, 0.6319], ["Si", 0.4867, 0.2029, 0.3154], ["O", 0.1929, 0.0707, 0.2265], ["O", 0.3989, 0.2091, 0.8761], ["O", 0.4869, 0.0593, 0.5045], ["O", 0.0094, 0.4134, 0.3871], ["O", 0.208, 0.7079, 0.53], ["O", 0.6012, 0.088, 0.0261], ["O", 0.0334, 0.5334, 0.5836], ["Si", 0.1481, 0.4665, 0.6112], ["O", 0.6683, 0.8544, 0.5451], ["O", 0.1944, 0.5359, 0.7218], ["O", 0.4244, 0.4897, 0.1727], ["Si", 0.0329, 0.9093, 0.5862], ["Si", 0.2753, 0.6079, 0.4635], ["Ca", 0.489, 0.226, 0.0443], ["O", 0.7551, 0.0385, 0.4216], ["O", 0.1045, 0.8354, 0.6652], ["O", 0.3005, 0.761, 0.7339], ["Si", 0.416, 0.1476, 0.7469], ["O", 0.0763, 0.673, 0.9289], ["O", 0.5968, 0.1331, 0.3202], ["O", 0.5704, 0.384, 0.0067], ["O", 0.1642, 0.1989, 0.9198], ["Si", 0.7188, 0.6148, 0.906]]}, "run_times": ["r²SCAN and HSE06 on the channel's crystal in our DFT code (8 atoms): 26 s on 16 vCPUs (Intel Xeon).", "melt, quench and vibrations of the glass with PET-MAD, 6 runs (116 atoms): 2,373 to 3,043 s each on 4 vCPUs (AMD EPYC).", "r²SCAN relaxation of the glass in our DFT code, 6 runs (116 atoms): 282 to 1,093 s each on 16 vCPUs (AMD EPYC, Intel Xeon).", "levels of the glass in our DFT code, once with HSE06 and twice with dielectric-dependent PBE0, 6 runs (116 atoms): 269 to 482 s each on 16 vCPUs (AMD EPYC, Intel Xeon).", "melt and quench of the insulator on the channel with PET-MAD, 10 runs (231 atoms): 1,074 to 1,329 s each on 16 vCPUs (AMD EPYC).", "r²SCAN relaxation of the stack in our DFT code, 10 runs (231 atoms): 132 to 543 s each on 16 vCPUs (AMD EPYC, Intel Xeon)."]}